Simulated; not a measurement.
{"reaction": "Ru(CO)4(PEt3) → Ru(CO)4 + PEt3", "what": "Loss of PEt3 from tetracarbonyl(triethylphosphine)ruthenium as a neutral molecule, in the gas", "ligands": {"CO": "carbonyl", "PEt3": "triethylphosphine"}, "about": "Each species is calculated as one uncharged molecule in vacuum, in its lowest form found, whatever its form in a real solid, liquid or vapour. Molecules are chosen to fill series, and some have never been made.", "series": ["Loss of L from Ru(CO)4L as a neutral molecule, in the gas"], "method": {"program": "The DFT code, in Gaussian basis sets, with all electrons and scalar relativity (X2C).", "structures": "Shapes, conformers and spins were searched with the learned potential OrbMol-v2. The lowest few of each spin were then relaxed in PBE0-D3(BJ), which also gave the harmonic vibrations. That used x2c-TZVPPall on C and H, and the energies' basis on other atoms.", "energies": "Single points on those structures, each with a search for lower electronic states, in x2c-TZVPPall (quadruple zeta from K on) with added diffuse functions, and with no counterpoise correction. Open shells are unrestricted, and so is a singlet where that lowers it. Each species has the spin that is lowest in ωB97M-V, which is the main method. ωB97M(2) is a double hybrid. Its second-order term can fail badly for a partly filled d shell, above all in the first row.", "CCSD(T)": "On restricted Hartree–Fock orbitals, in x2c-TZVPPall, plus MP2's change on going to x2c-QZVPPall with added diffuse functions. Hf to Hg instead have cc-pwCVTZ-PP and cc-pwCVQZ-PP, with core potentials. The valence is correlated, with any shells just under it, and the rest is frozen. It isn't extrapolated to a complete basis.", "thermal_terms": "An ideal gas at 1 bar, of rigid rotors with PBE0-D3(BJ)'s unscaled harmonic vibrations. The entropy of modes under about 100 cm⁻¹ is damped by Grimme's formula. Only one conformer counts, so entropies and free energies of floppy molecules are rough. All the methods share these terms, and the spin–orbit shift.", "charges_and_bond_orders": "Intrinsic charges and spin populations come from the DFT code's own form of intrinsic atomic orbitals, and bond orders are Wiberg–Mayer indices in similar orbitals.", "spin_orbit_coupling": "Its shift is that of self-consistent two-component PBE0, in a triple-zeta basis with spin–orbit core potentials on heavy atoms. A light degenerate radical has its first-order lowering instead, and a free F, Cl or Br atom has its hydride's shift plus that lowering (an atom's from the DFT code's built-in PBE atom)."}, "check_against_measurements": "On 25 measured binding enthalpies of neutral ligands (mostly CO on transition metals, and amines and ethers on group 13), ωB97M-V is off by a mean of 13 kJ/mol (12%), and misses the marks that were set beforehand. Its changes between like molecules are 52% off, and 23 of the 27 clear ones have the right sign. The other methods' mean errors are PBE0-D3(BJ) 14% (a miss), r²SCAN-D4 17% (a miss), ωB97M(2) 27% (a miss), CCSD(T) 9.9% on 18. CCSD(T)'s leaves out 2 cases with a free Cu atom or opposed spins, withheld by a rule made after this check showed that such values can be far off.", "check_of_the_search": "Of 139 random reactions that were searched again, with 2.5 times the effort and other random starts, 0 of 263 species and 2 of 32 saddles came out over 4 kJ/mol lower. The largest fall in a barrier was 41 kJ/mol (13%). The reaction enthalpies moved by a mean of 0.1 kJ/mol (0.04%). That leaves out 1 whose repeat hadn't ended.", "products_less_reactants": {"enthalpy_at_298_K_kJ_per_mol": {"ωB97M-V": 192.9, "PBE0-D3(BJ)": 204.8, "r²SCAN-D4": 201.1, "ωB97M(2)": 209.9, "CCSD(T)": 196.3}, "agreement": "The 5 values agree on its sign. They span 17 kJ/mol, or 9% of ωB97M-V's.", "its_parts_kJ_per_mol": {"ωB97M-V electronic energy": 200.9, "spin–orbit shift": 0.0, "PBE0-D3(BJ) zero-point energy": -8.3, "heating to 298 K": 0.3}, "PBE0-D3(BJ)_entropy_at_298_K_J_per_mol_K": 193, "ωB97M-V_Gibbs_energy_at_1_bar_kJ_per_mol": {"298 K": 135, "500 K": 95, "700 K": 55}, "D3(BJ)_dispersion's_part_of_PBE0's_value_kJ_per_mol": 41.7}, "the_broken_bond_in_PBE0-D3(BJ)": {"ligand": "PEt3", "distances_Å": {"Ru–P": 2.367}, "bond_order": 0.51, "relaxed_force_constant_N_per_m": 169, "ligand's_intrinsic_charge_e": 0.38, "ligand's_Bader_charge_e": 0.34, "electronic_energy_to_part_the_unrelaxed_fragments_kJ_per_mol": 302, "their_relaxation_afterwards_kJ_per_mol": {"the rest": -81, "the ligand": -9}}, "ceilings_on_the_rate": {"method": "A rough ceiling, as no path was searched: the equilibrium constant, times the rate at which the two products would rejoin if every collision of hard spheres 5 Å across did so, and at most kT/h. A barrier to rejoining, a change of spin or the need to line up makes the real rate lower, perhaps by powers of ten. It's the forward rate alone, in the high-pressure limit, so a small molecule at a reactor's pressure can be far slower, and a surface far faster. The rates aren't checked against measurements, and an error of 10 kJ/mol changes one 8-fold at 300 °C. The methods share their entropies, whose error can be tenfold too, and isn't in the spread.", "200 °C": {"log10_of_the_rate_per_s": {"ωB97M-V": -1.4, "PBE0-D3(BJ)": -2.7, "r²SCAN-D4": -2.3, "ωB97M(2)": -3.3, "CCSD(T)": -1.8}, "spread_across_methods_in_powers_of_ten": 1.9, "in_ωB97M-V": {"set_by": "the products' parting", "ΔH_kJ_per_mol": 191, "log10_of_the_prefactor_of_exp(−ΔH/RT)_per_s": 19.6}}, "300 °C": {"log10_of_the_rate_per_s": {"ωB97M-V": 2.3, "PBE0-D3(BJ)": 1.2, "r²SCAN-D4": 1.6, "ωB97M(2)": 0.8, "CCSD(T)": 2.0}, "spread_across_methods_in_powers_of_ten": 1.6, "in_ωB97M-V": {"set_by": "the products' parting", "ΔH_kJ_per_mol": 189, "log10_of_the_prefactor_of_exp(−ΔH/RT)_per_s": 19.6}}, "400 °C": {"log10_of_the_rate_per_s": {"ωB97M-V": 4.9, "PBE0-D3(BJ)": 4.0, "r²SCAN-D4": 4.3, "ωB97M(2)": 3.6, "CCSD(T)": 4.6}, "spread_across_methods_in_powers_of_ten": 1.3, "in_ωB97M-V": {"set_by": "the products' parting", "ΔH_kJ_per_mol": 188, "log10_of_the_prefactor_of_exp(−ΔH/RT)_per_s": 19.5}}}, "species": [{"species": "Ru(CO)4(PEt3)", "name": "tetracarbonyl(triethylphosphine)ruthenium", "formula": "C10H15O4PRu", "spin": "singlet", "spins_tried": ["singlet", "triplet"], "starts_relaxed": {"by the learned potential": 38, "by DFT, until clearly higher": 5}, "in_PBE0-D3(BJ)": {"bonds_to_the_centre": [{"ligand": "CO", "count": 4, "distances_Å": {"Ru–C": 1.92}, "bond_order": 0.84, "relaxed_force_constant_N_per_m": 258, "ligand's_intrinsic_charge_e": -0.24}, {"ligand": "PEt3", "count": 1, "distances_Å": {"Ru–P": 2.367}, "bond_order": 0.51, "relaxed_force_constant_N_per_m": 169, "ligand's_intrinsic_charge_e": 0.38}], "angles_degrees": {"C–Ru–C": [92, 119, 122], "C–Ru–P": [87, 88, 89, 178]}, "centre's_charge_e": {"intrinsic": 0.43, "Bader": 0.59}, "dipole_moment_D": 5.7, "highest_filled_level_eV": -6.16, "orbital_gap_eV": 5.49, "zero_point_energy_kJ_per_mol": 616.6, "entropy_at_298_K_J_per_mol_K": 626, "strongest_harmonic_infrared_bands_[cm⁻¹,km/mol]": [[586, 313], [2044, 2513], [2081, 290], [2154, 619], [3058, 82]], "atoms_Å": "Ru 0.000 0.000 0.000; C 0.804 -1.493 -0.903; O 1.280 -2.373 -1.460; C -1.553 -0.196 1.112; O -2.493 -0.313 1.758; C 1.177 -0.201 1.501; O 1.871 -0.324 2.394; C 0.657 1.767 -0.378; O 1.051 2.819 -0.601; C -2.481 -2.432 -1.686; C -2.893 -0.975 -1.816; P -1.492 0.200 -1.827; C -0.755 -0.050 -3.480; C 0.374 0.914 -3.799; C -2.305 1.837 -1.914; C -3.241 2.079 -3.085; H -1.850 -2.751 -2.517; H -1.925 -2.598 -0.763; H -3.362 -3.074 -1.676; H -3.472 -0.815 -2.729; H -3.529 -0.684 -0.975; H -1.559 0.020 -4.218; H -0.392 -1.080 -3.503; H 1.184 0.817 -3.076; H 0.780 0.711 -4.791; H 0.037 1.952 -3.785; H -2.827 1.946 -0.959; H -1.504 2.578 -1.897; H -4.066 1.365 -3.107; H -2.718 2.018 -4.040; H -3.677 3.077 -3.017"}}, {"species": "Ru(CO)4", "name": "tetracarbonylruthenium", "formula": "C4O4Ru", "spin": "singlet", "spins_tried": ["singlet", "triplet"], "starts_relaxed": {"by the learned potential": 22, "by DFT, until clearly higher": 2}, "in_PBE0-D3(BJ)": {"bonds_to_the_centre": [{"ligand": "CO", "count": 2, "distances_Å": {"Ru–C": 1.939}, "bond_order": 0.83, "relaxed_force_constant_N_per_m": 220, "ligand's_intrinsic_charge_e": -0.02}, {"ligand": "CO", "count": 2, "distances_Å": {"Ru–C": 1.909}, "bond_order": 0.94, "relaxed_force_constant_N_per_m": 242, "ligand's_intrinsic_charge_e": -0.09}], "angles_degrees": {"C–Ru–C": [92, 141, 168]}, "centre's_charge_e": {"intrinsic": 0.21, "Bader": 0.61}, "dipole_moment_D": 0.98, "highest_filled_level_eV": -6.85, "orbital_gap_eV": 3.72, "zero_point_energy_kJ_per_mol": 86.2, "entropy_at_298_K_J_per_mol_K": 409, "strongest_harmonic_infrared_bands_[cm⁻¹,km/mol]": [[395, 57], [592, 73], [613, 57], [2081, 1860], [2114, 2172]], "atoms_Å": "Ru 0.000 0.000 0.000; C -1.089 0.712 1.438; O -1.777 1.059 2.270; C 1.419 -0.431 1.202; O 2.346 -0.505 1.862; C -0.561 1.379 -1.195; O -0.722 2.298 -1.850; C 0.827 -1.002 -1.440; O 1.247 -1.646 -2.273"}}, {"species": "PEt3", "name": "triethylphosphine", "formula": "C6H15P", "smiles": "CCP(CC)CC", "spin": "singlet"}], "run_times": ["search over shapes, conformers and spins, with the learned potential OrbMol-v2, 3 runs (9 to 31 atoms): 41 to 518 s each on 4 vCPUs (AMD EPYC).", "PBE0-D3(BJ) relaxations and vibrations, in the DFT code (31 atoms): 910 s on 16 vCPUs (AMD EPYC).", "single points in four functionals, with PBE0's charges and bond orders, in the DFT code (31 atoms): 213 s on 16 vCPUs (AMD EPYC).", "PBE0-D3(BJ) relaxations and vibrations, in the DFT code (9 atoms): 430 s on 4 vCPUs (AMD EPYC).", "single points in four functionals, with PBE0's charges and bond orders, in the DFT code, 2 runs (9 atoms): 172 to 379 s each on 4 vCPUs (AMD EPYC, Intel Xeon).", "PBE0-D3(BJ) relaxation along soft imaginary modes, and vibrations, in the DFT code (9 atoms): 1,158 s on 4 vCPUs (Intel Xeon).", "PBE0-D3(BJ) relaxations and vibrations, in the DFT code (22 atoms): 71 s on 8 vCPUs (AMD EPYC).", "single points in four functionals, with PBE0's charges and bond orders, in the DFT code (22 atoms): 69 s on 8 vCPUs (AMD EPYC).", "PBE0 single points without and with spin–orbit coupling, in the DFT code (31 atoms): 26 s on 16 vCPUs (AMD EPYC).", "CCSD(T) in a triple-zeta basis, and MP2 in a quadruple-zeta one, in the DFT code (31 atoms): 101 s on one H200.", "PBE0 single points without and with spin–orbit coupling, in the DFT code (9 atoms): 28 s on 4 vCPUs (Intel Xeon).", "CCSD(T) in a triple-zeta basis, and MP2 in a quadruple-zeta one, in the DFT code, 2 runs (9 to 22 atoms): 117 to 247 s each on 16 vCPUs (AMD EPYC).", "PBE0 single points without and with spin–orbit coupling, in the DFT code (22 atoms): 8 s on 8 vCPUs (AMD EPYC).", "PBE0-D3(BJ) single points of the two unrelaxed fragments, in the DFT code (9 atoms): 29 s on 8 vCPUs (AMD EPYC)."]}